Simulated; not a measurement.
{"formula": "CaS", "space_group": "Fm-3m", "property": "point defect", "of": {"defect": "P on S's site"}, "method": {"name": "r²SCAN supercell at one k-point, searched from several starting structures in PBEsol, corrected for its size, and set against HSE06's band edges", "program": "VASP 6.6.1, with our DFT code for the band edges and the permittivity, and pydefect 0.10.1 for the correction", "known_error": "Twenty-four acceptors' levels were 0.26 eV from measured ones on average, and mostly too deep; formation energies were 0.5 eV off for Schottky and Frenkel pairs, nearly all in halides, and a like calculation of neutral oxygen vacancies was 0.8 eV off."}, "notes": ["The remaining notes are on the crystal's structure and ground state.", "The gap in r²SCAN is typically 20 to 30% too narrow, by our tests."], "caution": "Some of these results are doubtful; see the notes after them.", "values": {"host_band_gap_eV": 3.42, "stable_charges": [3, 1, 0, -1], "transition_levels": [{"charges": "+3/+1", "above_valence_band_eV": 0.28, "below_conduction_band_eV": 3.14}, {"charges": "+1/0", "above_valence_band_eV": 0.56, "below_conduction_band_eV": 2.85}, {"charges": "0/-1", "above_valence_band_eV": 1.42, "below_conduction_band_eV": 1.99}], "formation_energy_with_fermi_level_at_valence_band_top_eV": {"+3": 0.17, "+2": 0.61, "+1": 0.73, "0": 1.29, "-1": 2.72}, "formation_energy_with_fermi_level_in_mid_gap_eV": 1.01, "growth_for_these_energies": {"favours_the_defect": "most", "chemical_potentials_from_elements_at_0_K_eV": {"P": -0.88, "S": -3.23}, "in_equilibrium_with": ["solid CaP from the Materials Project"]}, "unpaired_electrons": {"+3": 0, "+1": 2, "0": 1, "-1": 0}, "capture_of_a_carrier": {"charge_before": 0, "captures": "electron", "zero_phonon_line_eV": 1.99, "relaxation_energy_eV": 0.51, "mean_phonon_energy_meV": 33, "huang_rhys_factor": 15.7, "classical_barrier_to_nonradiative_capture_eV": 1.07, "emission_peak_if_radiative_eV": 1.48, "emission_width_at_300_K_eV": 0.41}}, "structure": {"cell": {"a": 5.696}, "sites": [["Ca", "4a", 0, 0, 0], ["S", "4b", 0.5, 0.5, 0.5]], "relaxed_in": "r²SCAN", "starting_structure": "a measured one from the Crystallography Open Database"}, "ground_state": {"method": "r²SCAN", "program": "our DFT code", "energy_above_hull_meV_per_atom": 0, "magnetic_order": "none"}, "notes_on_the_results": {"notes": ["Charges from +3 to −1 were calculated, in a supercell of 54 atoms whose images lie 12.1 Å apart. There, at one mean-value k-point, away from Γ, VASP relaxed 18 defect structures with PBEsol, and then, with r²SCAN, the best at each charge that the defect held. A relaxation stops, often at its first step in the second functional, once it is predicted to gain under 4 meV more in the first or 8 meV in the second, and that gain is counted. One that runs out of steps may have up to 50 meV left. The size correction (after Kumagai and Oba) uses a static permittivity of 10.8.", "Aligned by the mean electrostatic potential, HSE06's valence-band top lies 0.39 eV below r²SCAN's, and its conduction-band bottom 0.22 eV above r²SCAN's, whose gap is 2.81 eV with the supercell's settings. Unless it is said below, a deep level stays put while those edges move, so its depth changes by that edge's shift.", "The level (+3/+1) takes more than one electron at once (negative U), and there the charge +2 lies 0.16 eV higher.", "At a charge of −1, it has 6 Ca at 2.80 Å, where S had 6 Ca at 2.85 Å. At a charge of 0, with one unpaired electron and 67% of the atoms' spin on one P, it has 6 Ca at 2.89 Å, where S had 6 Ca at 2.85 Å. At a charge of +1, with two unpaired electrons and 63% of the atoms' spin on one P, it has 6 Ca at 2.98 to 3.00 Å, where S had 6 Ca at 2.85 Å. At a charge of +3, it has 2 S at 2.17 Å and 3 Ca at 2.58 to 2.88 Å, where S had 6 Ca at 2.85 Å (of which 3 Ca are now 4.10 to 4.60 Å away), and lies 1.8 Å off the site, and one Ca atom has moved 0.8 Å away from the defect's site.", "At a charge of 0 the defect can capture an electron from the conduction-band bottom, which frees 1.99 eV. The atoms then move, by 1.7 amu^½ Å in mass-weighted distance, and give 0.51 eV to phonons, so the emission peaks at 1.48 eV. Of that relaxation, 0.22 eV is the correction for the cell's size, mostly for the ions' polarisation beyond it. The motion and its forces are only those within the cell. By the forces that set off that motion, the phonons' mean energy is 33 meV, and so the Huang–Rhys factor is 16. That makes the band 0.30 eV wide at half its height in the cold, and 0.41 eV at 300 K. The two states' parabolas cross 1.1 eV up, which is the classical barrier to capture without light. Any error in HSE06's gap passes into these energies. Stiff modes rule the phonons' mean energy, so the Huang–Rhys factor is a lower bound. In our tests in GaN, this method's emission peaks were 0.15 to 0.9 eV too low.", "That near the valence-band top, and at so high a charge, (+3/+1) may not lie in the gap at all, given the error of the correction for the cell's size.", "With the Fermi level less than 0.70 eV below the conduction-band bottom its energy is below zero, so it would form until it had pushed the Fermi level back.", "The size correction reaches 1.5 eV, so the energy at a charge of +3 is less sure. The level (+3/+1) lies inside r²SCAN's own valence band, and would leave the gap if it moved with that edge to HSE06's. Each charge's spin was chosen at a k-point that splits degenerate levels, and in PBEsol unless another came close there, so a higher one may be the true one. Only the nearest neighbours are listed, so longer bonds may be left out. HSE06 often makes so wide a gap too narrow, by a few tenths of an eV or, in the widest, by over 2 eV, so levels may lie further from one edge or both than is given, and one just inside the true gap may be missed. The edges' error also passes into the formation energies of charged states, and of those with a shallow or localised carrier."]}, "run_times": {"this_property": ["Our DFT code, r²SCAN single point (2 atoms, 6×6×6 k-mesh): 4 s on 4 vCPUs (AMD EPYC).", "Our DFT code, HSE06 single point (2 atoms, 6×6×6 k-mesh): 4 s on 16 vCPUs (AMD EPYC).", "Our DFT code, r²SCAN single point with band energies (2 atoms, 7×7×7 k-mesh, bands at 4 k-points): 4 s on 4 vCPUs (AMD EPYC).", "Our DFT code, r²SCAN DFPT Γ-point phonons, permittivity and Born charges with their ground state (2 atoms, 6×6×6 k-mesh, further k-points of its own for the field's response): 8 s on 4 vCPUs (AMD EPYC).", "pydefect, finite-size charge corrections, 22 runs: 1 to 3 s each on 4 vCPUs, summing to 43 s.", "Its runs, timed or not, include those on the perfect crystal, and any on an element, but not those behind its hull of competing phases."]}}